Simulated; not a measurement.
{"formula": "ThAuSi", "space_group": "P-6m2", "property": "surface energy and work function", "of": {"face": "(0 0 0 1)", "termination": "half a plane of Th, with AuSi at 2.10 Å beneath it as cut"}, "method": {"name": "r²SCAN on a slab", "program": "dft", "known_error": "In our r²SCAN tests, work functions were 0.2 eV too low on average and up to 0.7 (37 faces of 16 crystals), and five elements' mean surface energies within 21% of measurement; compounds' are untested."}, "notes": ["The surface stress is rough: in our test on one face of a metal, it went from 0.8 to 1.9 N/m with the mesh and the thickness.", "The cut leaves half of one plane on each side, and a face that ends in a whole plane can have very different values.", "The cut breaks 18.9 Th–Au (3.25 Å) and 18.9 Th–Si (3.25 Å) bonds per nm², for the two new faces together.", "The slab is bare and stoichiometric. A learned potential (PET-OMat) chose its cut and starting positions, from which r²SCAN relaxed it. A reconstruction may have been missed, and no other thickness was tried.", "The values leave out spin–orbit coupling."], "values": {"surface_energy_J_per_m2": 1.86, "work_function_eV": 2.6, "tensile_surface_stress_averaged_over_directions_N_per_m": -0.3, "outer_atoms_move_out_from_slab_middle_A": {"Th": -0.39}}, "structure": {"cell": {"a": 4.285, "c": 4.202}, "sites": [["Th", "1a", 0, 0, 0], ["Au", "1d", "1/3", "2/3", 0.5], ["Si", "1f", "2/3", "1/3", 0.5]], "relaxed_in": "r²SCAN", "starting_structure": "a measured one from the Crystallography Open Database", "slab": {"atoms": 24, "thickness_A": 16.8, "surface_cell": {"a": 4.29, "b": 7.42, "gamma": 90.0}}}, "ground_state": {"method": "r²SCAN", "program": "dft", "energy_above_hull_meV_per_atom": 0, "magnetic_order": "none"}, "notes_on_the_results": {"notes": ["Another cut of this face gives 1.78 J/m², as the mean of its two sides."]}, "run_times": {"this_property": ["The learned potential PET-OMat, first guess at the structure, which DFT may not use (3 atoms): 13 s on 4 vCPUs (AMD EPYC).", "The learned potential PET-OMat, screening and relaxations of candidate slabs, 3 runs (at most 112 atoms): from 15 s (1 face) to 71 s (12 faces) on 16 vCPUs (Intel Xeon), summing to 1.8 min.", "r²SCAN relaxation in a fixed cell (18 atoms, 81 k-points, cell with vacuum, 5 steps): 2.7 min on 4 vCPUs (Intel Xeon 6975P-C).", "r²SCAN relaxation in a fixed cell, 4 runs (cell with vacuum): from 30 s (12 atoms, 81 k-points, 7 steps) to 99 s (24 atoms, 45 k-points, 10 steps) on 16 vCPUs (Intel Xeon), summing to 4.5 min.", "r²SCAN single point, 4 runs: from 12 s (3 atoms, 2,704 k-points) to 3.2 min (18 atoms, 169 k-points, cell with vacuum) on 4 vCPUs (Intel Xeon), summing to 6.9 min.", "r²SCAN single point, 5 runs: from 20 s (6 atoms, 1,664 k-points) to 88 s (24 atoms, 91 k-points, cell with vacuum) on 16 vCPUs (Intel Xeon), summing to 4.5 min.", "Together these used 3.5 vCPU-hours.", "These runs were for 5 cuts of its faces together."]}}